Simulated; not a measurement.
{"formula": "Mo5Ge3C", "space_group": "P6_3/mcm", "property": "shifts of the vibrations at Γ with pressure", "method": {"name": "harmonic modes at Γ, from force constants by perturbation theory in r²SCAN, in cells with 2% less and more volume, with the shape and atoms relaxed", "program": "The DFT code, with our own scripts for the modes and their slopes", "known_error": "In our only test on a metal, Sb, the slope was nearly twice the measured one, while in 14 insulators without moments, half of 62 measured slopes, all under 10 cm⁻¹ per GPa, were met within 0.4."}, "notes": ["A Grüneisen parameter is −d ln ν/d ln V, and a slope is that times the frequency over the bulk modulus, both at zero pressure and 0 K.", "In our tests, two codes' Grüneisen parameters differed by up to 0.15 for lines above 170 cm⁻¹, and mostly by up to 0.4 for those from 90 to 150, and none under 90 was compared. For a line near 90 cm⁻¹ that pressure softens fast, they were −5.9 and −4.4.", "In our tests on 20 non-magnetic metals in r²SCAN, 1.5 times the k-points along each axis changed the highest line's Grüneisen parameter by 3% or less in 18, and by 10 and 14% in the other two.", "The k-points can move a metal's low modes far: in our tests a denser mesh raised one by half in one metal, and made a large imaginary one real in another."], "caution": "Some of these results are doubtful; see the notes after them.", "values": {"highest_mode_slope_cm-1_per_GPa": 3.5, "highest_mode_gruneisen_parameter": 1.16, "least_gruneisen_parameter_of_modes_from_50_cm-1": 1.07, "modes": [{"frequency_cm-1": 101, "symmetry": "A2u", "allowed_in": "infrared", "gruneisen_parameter": 2.7, "slope_cm-1_per_GPa": 1.2, "kinetic_energy_and_motion": "Mo 72%, Ge 26%"}, {"frequency_cm-1": 120, "symmetry": "E2g", "allowed_in": "Raman", "gruneisen_parameter": 1.6, "slope_cm-1_per_GPa": 0.8, "kinetic_energy_and_motion": "Mo 68%, Ge 32%"}, {"frequency_cm-1": 124, "symmetry": "E1g", "allowed_in": "Raman", "gruneisen_parameter": 1.2, "slope_cm-1_per_GPa": 0.7, "kinetic_energy_and_motion": "Ge 72%, Mo 28%"}, {"frequency_cm-1": 124, "symmetry": "B1g", "allowed_in": "neither Raman nor infrared", "gruneisen_parameter": 2.4, "slope_cm-1_per_GPa": 1.3, "kinetic_energy_and_motion": "Mo 100%"}, {"frequency_cm-1": 130, "symmetry": "E2u", "allowed_in": "neither Raman nor infrared", "gruneisen_parameter": 1.3, "slope_cm-1_per_GPa": 0.8, "kinetic_energy_and_motion": "Ge 69%, Mo 30%"}, {"frequency_cm-1": 138, "symmetry": "A2g", "allowed_in": "neither Raman nor infrared", "gruneisen_parameter": 2.3, "slope_cm-1_per_GPa": 1.4, "kinetic_energy_and_motion": "Mo 76%, Ge 24%"}, {"frequency_cm-1": 140, "symmetry": "E2u", "allowed_in": "neither Raman nor infrared", "gruneisen_parameter": 2.3, "slope_cm-1_per_GPa": 1.5, "kinetic_energy_and_motion": "Mo 76%, Ge 21%"}, {"frequency_cm-1": 144, "symmetry": "E1u", "allowed_in": "infrared", "gruneisen_parameter": 1.8, "slope_cm-1_per_GPa": 1.2, "kinetic_energy_and_motion": "Mo 72%, Ge 25%"}, {"frequency_cm-1": 149, "symmetry": "E1g", "allowed_in": "Raman", "gruneisen_parameter": 1.6, "slope_cm-1_per_GPa": 1.1, "kinetic_energy_and_motion": "Mo 99%"}, {"frequency_cm-1": 153, "symmetry": "B2u", "allowed_in": "neither Raman nor infrared", "gruneisen_parameter": 2.7, "slope_cm-1_per_GPa": 1.8, "kinetic_energy_and_motion": "Mo 89%"}, {"frequency_cm-1": 157, "symmetry": "E2g", "allowed_in": "Raman", "gruneisen_parameter": 2.1, "slope_cm-1_per_GPa": 1.4, "kinetic_energy_and_motion": "Mo 95%"}, {"frequency_cm-1": 163, "symmetry": "A2u", "allowed_in": "infrared", "gruneisen_parameter": 2.6, "slope_cm-1_per_GPa": 1.9, "kinetic_energy_and_motion": "Mo 57%, Ge 43%"}, {"frequency_cm-1": 177, "symmetry": "A2g", "allowed_in": "neither Raman nor infrared", "gruneisen_parameter": 2.61, "slope_cm-1_per_GPa": 2.0, "kinetic_energy_and_motion": "Mo 71%, Ge 29%"}, {"frequency_cm-1": 182, "symmetry": "B2g", "allowed_in": "neither Raman nor infrared", "gruneisen_parameter": 1.47, "slope_cm-1_per_GPa": 1.2, "kinetic_energy_and_motion": "Ge 72%, Mo 28%"}, {"frequency_cm-1": 186, "symmetry": "B1u", "allowed_in": "neither Raman nor infrared", "gruneisen_parameter": 1.07, "slope_cm-1_per_GPa": 0.9, "kinetic_energy_and_motion": "Ge 52%, Mo 48%"}, {"frequency_cm-1": 191, "symmetry": "E2g", "allowed_in": "Raman", "gruneisen_parameter": 2.16, "slope_cm-1_per_GPa": 1.8, "kinetic_energy_and_motion": "Mo 87%"}, {"frequency_cm-1": 200, "symmetry": "B2g", "allowed_in": "neither Raman nor infrared", "gruneisen_parameter": 2.6, "slope_cm-1_per_GPa": 2.3, "kinetic_energy_and_motion": "Mo 72%, Ge 28%"}, {"frequency_cm-1": 201, "symmetry": "E1u", "allowed_in": "infrared", "gruneisen_parameter": 1.74, "slope_cm-1_per_GPa": 1.6, "kinetic_energy_and_motion": "Mo 85%"}, {"frequency_cm-1": 204, "symmetry": "E2u", "allowed_in": "neither Raman nor infrared", "gruneisen_parameter": 2.03, "slope_cm-1_per_GPa": 1.8, "kinetic_energy_and_motion": "Mo 90%"}, {"frequency_cm-1": 208, "symmetry": "B1u", "allowed_in": "neither Raman nor infrared", "gruneisen_parameter": 2.19, "slope_cm-1_per_GPa": 2.0, "kinetic_energy_and_motion": "Mo 79%, Ge 20%"}, {"frequency_cm-1": 217, "symmetry": "A1g", "allowed_in": "Raman", "gruneisen_parameter": 1.64, "slope_cm-1_per_GPa": 1.6, "kinetic_energy_and_motion": "Ge 93%"}, {"frequency_cm-1": 241, "symmetry": "E1g", "allowed_in": "Raman", "gruneisen_parameter": 2.01, "slope_cm-1_per_GPa": 2.2, "kinetic_energy_and_motion": "Mo 72%, Ge 28%"}, {"frequency_cm-1": 247, "symmetry": "E1u", "allowed_in": "infrared", "gruneisen_parameter": 2.03, "slope_cm-1_per_GPa": 2.2, "kinetic_energy_and_motion": "Ge 62%, Mo 37%"}, {"frequency_cm-1": 249, "symmetry": "E2g", "allowed_in": "Raman", "gruneisen_parameter": 2.05, "slope_cm-1_per_GPa": 2.3, "kinetic_energy_and_motion": "Ge 70%, Mo 30%"}, {"frequency_cm-1": 261, "symmetry": "B1u", "allowed_in": "neither Raman nor infrared", "gruneisen_parameter": 2.36, "slope_cm-1_per_GPa": 2.7, "kinetic_energy_and_motion": "Mo 72%, Ge 28%"}, {"frequency_cm-1": 267, "symmetry": "E2g", "allowed_in": "Raman", "gruneisen_parameter": 1.81, "slope_cm-1_per_GPa": 2.1, "kinetic_energy_and_motion": "Ge 81%, Mo 19%"}, {"frequency_cm-1": 268, "symmetry": "A1g", "allowed_in": "Raman", "gruneisen_parameter": 1.35, "slope_cm-1_per_GPa": 1.6, "kinetic_energy_and_motion": "Mo 93%"}, {"frequency_cm-1": 269, "symmetry": "B2u", "allowed_in": "neither Raman nor infrared", "gruneisen_parameter": 1.83, "slope_cm-1_per_GPa": 2.2, "kinetic_energy_and_motion": "Ge 89%"}, {"frequency_cm-1": 290, "symmetry": "E1u", "allowed_in": "infrared", "gruneisen_parameter": 1.85, "slope_cm-1_per_GPa": 2.4, "kinetic_energy_and_motion": "Ge 67%, Mo 33%"}, {"frequency_cm-1": 310, "symmetry": "A2g", "allowed_in": "neither Raman nor infrared", "gruneisen_parameter": 2.15, "slope_cm-1_per_GPa": 3.0, "kinetic_energy_and_motion": "Mo 52%, Ge 48%"}, {"frequency_cm-1": 520, "symmetry": "E2u", "allowed_in": "neither Raman nor infrared", "gruneisen_parameter": 1.19, "slope_cm-1_per_GPa": 2.8, "kinetic_energy_and_motion": "C 96%; stretches Mo–C"}, {"frequency_cm-1": 552, "symmetry": "E1u", "allowed_in": "infrared", "gruneisen_parameter": 1.2, "slope_cm-1_per_GPa": 3.0, "kinetic_energy_and_motion": "C 95%; stretches Mo–C"}, {"frequency_cm-1": 561, "symmetry": "A2u", "allowed_in": "infrared", "gruneisen_parameter": 1.16, "slope_cm-1_per_GPa": 2.9, "kinetic_energy_and_motion": "C 97%; stretches Mo–C"}, {"frequency_cm-1": 680, "symmetry": "B1u", "allowed_in": "neither Raman nor infrared", "gruneisen_parameter": 1.16, "slope_cm-1_per_GPa": 3.5, "kinetic_energy_and_motion": "C 99%; stretches Mo–C"}], "bulk_modulus_GPa": 225, "percent_change_of_axes_for_1_percent_of_volume": {"a": 0.31, "c": 0.38}}, "structure": {"cell": {"a": 7.413, "c": 5.303}, "sites": [["Mo", "4d", "1/3", "2/3", 0], ["Mo", "6g", 0.2267, 0, 0.25], ["Ge", "6g", 0.5965, 0, 0.25], ["C", "2b", 0, 0, 0]], "relaxed_in": "r²SCAN", "starting_structure": "a calculated one from the Materials Project"}, "ground_state": {"method": "r²SCAN", "program": "dft", "energy_above_hull_meV_per_atom": 78, "magnetic_order": "none"}, "notes_on_the_results": {"notes": ["If it's really a metal, free electrons largely hide the infrared lines.", "A separate calculation of its harmonic spectrum, by frozen waves, found no imaginary mode at its own wavevectors."]}, "run_times": {"this_property": ["r²SCAN relaxation in a fixed cell, 5 runs (18 atoms, 490 k-points): from 16 s (2 steps) to 36 s (4 steps) on 16 vCPUs (Intel Xeon), summing to 2.1 min.", "r²SCAN DFPT Γ-point phonons with their ground state, 3 runs (18 atoms, 490 k-points): 25 to 57 min each on 16 vCPUs, summing to 2.1 h.", "Together these used 33 vCPU-hours."]}}